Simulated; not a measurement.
{"material": "Cd(0001) on LaOBr(001) (matlockite structure)", "family": "metal films on oxides and halides", "design": {"metal": "Cd(0001)", "substrate": "LaOBr(001)"}, "interface": "Cd(0001) on LaOBr(001) (matlockite structure)", "metal_structure": "hcp", "model": "A clean film on a clean face, at 0 K. It is strained to a common cell with at least six of its atoms to a layer, and never to a smaller one or a multiple of that, even where the two lattices match, so it usually meets the face at many different sites. The work of adhesion is the work to part them, or twice the metal's surface energy if that is less. The contact angle follows from it by the Young–Dupré equation.", "method": "r²SCAN+rVV10 with PAW, in the DFT code. The learned potential PET-MAD searched for the face's reconstruction and the film's placing, and DFT relaxed the lowest that it found, with the ceramic's lower half held and the film's outer layers rigid. There is no dipole correction. Each material's crystal, the ceramic's surface energy and the metal's were calculated once beforehand, and aren't among this design's timed runs. The crystals are from the DFT code, and a surface energy whose method isn't given above is from the DFT code.", "check_against_measurements": {"summary": "The work of adhesion was compared with published wetting, mostly read at second hand (Harding 1970, Ogino 1973, Li 1992, Gladkikh 2015, and others). Nearly all is of liquid drops, whose works were divided by 0.78, the median ratio of the liquids' measured tensions to the calculated surface energies. On 46 pairs, changes were 0.73 J/m² off, against 0.84 for predicting none, but changes of substrate alone were no better than predicting none, and Fe, Co and Ni on silica came out about 1 J/m² too low. So the least change is supported only for a change of metal. A single contact angle, fitted to all pairs, does better, at 0.60. Pairs that reacted in the laboratory were left out, though some are allowed here, such as Ti on MgO. The angle was not scored, and the height and the barrier are unchecked. Three pairs that were found later, on Y₂O₃ and BaTiO₃, were missed by 0.4 to 0.6 J/m², and leave those figures nearly as they are. Only 16 of the listed crystals were compared, so the rest are unchecked, as are films of Sb, Bi and compounds.", "properties": {"work of adhesion": {"bar": "missed, with an error in a change of 0.73 J/m² where at most 0.45 was allowed, and 73% of signs right where 80% were needed", "least_change_taken_as_resolved": "0.8 J/m²"}}, "failed": {"a work of adhesion's change between two substrates": "an error in a change of 0.68 J/m², against a bar of 0.45 and 0.60 for predicting no change"}}, "known_limit": "The work to part is the strained film's, while the metal's surface energy is the unstrained one. The contact angle, the cap on the work of adhesion and any interface energy therefore mix the two, and may be biased where the strain changes the film's area by over 5%, as it does in this cell. The size of that bias wasn't calculated.", "work_of_adhesion_J_per_m2": 0.3, "work_to_part_J_per_m2": 0.3, "work_to_part_before_sides_relax_J_per_m2": 0.3, "work_to_part_by_PET_MAD_J_per_m2": 0.14, "given_back_as_sides_relax_J_per_m2": {"film": 0.0, "ceramic": 0.0}, "contact_angle_degrees": null, "metal_surface_energy_J_per_m2": 0.46, "ceramic_surface_energy_mean_of_both_faces_J_per_m2": 0.23, "first_layer_above_highest_ceramic_atom_angstrom": 3.47, "first_layer_to_nearest_ceramic_atom": {"Cd–Br": {"least_angstrom": 3.42, "mean_angstrom": 3.84, "film_atoms": 12, "film_atoms_near_the_least": 3, "near_means_within_angstrom": 0.35}, "Cd–La": {"least_angstrom": 5.08, "mean_angstrom": 5.31, "film_atoms": 12, "film_atoms_near_the_least": 10, "near_means_within_angstrom": 0.35}, "Cd–O": {"least_angstrom": 6.27, "mean_angstrom": 6.37, "film_atoms": 12, "film_atoms_near_the_least": 12, "near_means_within_angstrom": 0.35}}, "in_the_top_angstrom_of_a_cell_of_the_bare_face": "1 Br", "area_angstrom2": 85.8, "film_principal_strains": [-0.0131, -0.0504], "angle_as_laid_between_film_shortest_in_plane_bond_and_face_shortest_repeat_degrees": 14.0, "k_mesh": [5, 2, 1], "electron_barrier_with_HSE06_edges_eV": 1.05, "ceramic_HSE06_gap_on_its_mesh_eV": 5.19, "barrier_range_over_the_middle_atoms_eV": 0.03, "barrier_definition": "The bulk's HSE06 conduction edge, lined up on the electrostatic potential at the slab's middle atoms, less the slab's r²SCAN+rVV10 Fermi level. The range is the span of those atoms' line-ups. That span is between single sites of a thin, relaxed slab, and isn't the mean's error. In 173 test designs the innermost atoms alone moved the mean by at most about 0.25 eV.", "crystals": ["LaOBr is indexed in P4/nmm, with a = 4.143 Å, c = 7.410 Å, as DFT relaxed it. It started from the Crystallography Open Database's entry 1530049, which PET-MAD relaxed first."], "structure_relaxed_by_PET_MAD": {"cell_angstrom": [[4.143, 4.143, 0.0], [-12.43, 8.287, 0.0], [0.0, 0.0, 36.379]], "elements": ["Br", "Br", "Br", "Br", "Br", "La", "La", "La", "La", "La", "O", "O", "O", "O", "O", "O", "O", "O", "O", "O", "La", "La", "La", "La", "La", "Br", "Br", "Br", "Br", "Br", "Br", "Br", "Br", "Br", "Br", "La", "La", "La", "La", "La", "O", "O", "O", "O", "O", "O", "O", "O", "O", "O", "La", "La", "La", "La", "La", "Br", "Br", "Br", "Br", "Br", "Cd", "Cd", "Cd", "Cd", "Cd", "Cd", "Cd", "Cd", "Cd", "Cd", "Cd", "Cd", "Cd", "Cd", "Cd", "Cd", "Cd", "Cd", "Cd", "Cd", "Cd", "Cd", "Cd", "Cd", "Cd", "Cd", "Cd", "Cd", "Cd", "Cd", "Cd", "Cd", "Cd", "Cd", "Cd", "Cd", "Cd", "Cd", "Cd", "Cd", "Cd", "Cd", "Cd", "Cd", "Cd", "Cd", "Cd", "Cd"], "positions_angstrom": [[-6.217, 8.285, 5.5], [-2.073, 4.141, 5.5], [-2.073, 8.285, 5.5], [-10.36, 8.285, 5.5], [2.07, 4.141, 5.5], [-8.289, 10.357, 7.087], [-4.145, 6.213, 7.087], [-8.289, 6.213, 7.087], [-0.002, 2.07, 7.087], [-0.002, 6.213, 7.087], [-8.289, 8.285, 8.278], [-4.146, 4.142, 8.278], [-4.146, 8.285, 8.278], [4.141, 4.142, 8.278], [-0.002, 4.142, 8.278], [-6.217, 10.357, 8.278], [-2.074, 6.214, 8.278], [-6.217, 6.214, 8.278], [2.07, 2.07, 8.278], [-2.074, 2.07, 8.278], [-6.217, 8.285, 9.472], [-2.074, 4.142, 9.472], [-2.074, 8.285, 9.472], [-10.36, 8.285, 9.472], [2.07, 4.142, 9.472], [-8.287, 10.359, 10.97], [-4.143, 6.215, 10.97], [-8.287, 6.215, 10.97], [0.0, 2.072, 10.97], [0.0, 6.215, 10.97], [-6.214, 8.287, 13.083], [-2.07, 4.143, 13.085], [-6.213, 4.144, 13.085], [-10.357, 8.288, 13.086], [2.071, 4.146, 13.085], [-8.283, 10.359, 14.548], [-4.14, 6.216, 14.548], [-8.287, 6.219, 14.549], [-0.002, 2.078, 14.553], [0.005, 6.214, 14.554], [-8.28, 8.291, 15.788], [-4.135, 4.146, 15.784], [-4.139, 8.291, 15.782], [4.148, 4.146, 15.78], [0.005, 4.146, 15.794], [-6.211, 10.359, 15.789], [-2.065, 6.215, 15.784], [-6.21, 6.218, 15.78], [2.077, 2.074, 15.779], [-2.066, 2.074, 15.793], [-6.209, 8.288, 16.952], [-2.07, 4.148, 16.959], [-2.067, 8.291, 16.943], [-10.359, 8.296, 16.946], [2.081, 4.142, 16.956], [-8.309, 10.382, 18.62], [-4.139, 6.219, 18.619], [-8.279, 6.214, 18.612], [0.023, 2.051, 18.63], [-0.001, 6.221, 18.618], [-7.214, 13.429, 21.857], [-4.46, 12.741, 22.361], [-9.278, 11.347, 21.738], [-6.528, 10.675, 22.351], [-3.786, 9.999, 21.755], [-1.017, 9.282, 22.182], [1.763, 8.59, 21.866], [-1.711, 12.064, 21.847], [-3.074, 7.226, 22.115], [-0.306, 6.517, 21.804], [-9.978, 14.11, 22.266], [-7.899, 16.192, 22.28], [-8.764, 12.934, 25.107], [-6.006, 12.247, 25.157], [-6.693, 15.005, 25.111], [-8.08, 10.178, 25.095], [-5.306, 9.476, 25.189], [-2.552, 8.796, 25.082], [0.21, 8.108, 25.121], [-3.231, 11.55, 25.2], [-0.483, 10.875, 24.888], [-1.865, 6.035, 25.144], [-11.534, 13.632, 25.096], [-9.463, 15.704, 25.127], [-7.148, 13.39, 28.093], [-4.385, 12.699, 28.093], [-9.219, 11.318, 28.093], [-6.457, 10.628, 28.093], [-3.695, 9.937, 28.093], [-0.932, 9.246, 28.093], [1.83, 8.556, 28.093], [-1.623, 12.009, 28.093], [-3.004, 7.175, 28.093], [-0.242, 6.484, 28.093], [-9.91, 14.08, 28.093], [-7.838, 16.152, 28.093], [-8.759, 12.93, 30.879], [-5.997, 12.239, 30.879], [-6.687, 15.001, 30.879], [-8.068, 10.167, 30.879], [-5.306, 9.477, 30.879], [-2.544, 8.786, 30.879], [0.218, 8.096, 30.879], [-3.234, 11.548, 30.879], [-0.472, 10.858, 30.879], [-1.853, 6.024, 30.879], [-11.521, 13.62, 30.879], [-9.45, 15.692, 30.879]]}, "structure_relaxed_by_DFT": {"cell_angstrom": [[4.143, 4.143, 0.0], [-12.43, 8.287, 0.0], [0.0, 0.0, 36.379]], "elements": ["Br", "Br", "Br", "Br", "Br", "La", "La", "La", "La", "La", "O", "O", "O", "O", "O", "O", "O", "O", "O", "O", "La", "La", "La", "La", "La", "Br", "Br", "Br", "Br", "Br", "Br", "Br", "Br", "Br", "Br", "La", "La", "La", "La", "La", "O", "O", "O", "O", "O", "O", "O", "O", "O", "O", "La", "La", "La", "La", "La", "Br", "Br", "Br", "Br", "Br", "Cd", "Cd", "Cd", "Cd", "Cd", "Cd", "Cd", "Cd", "Cd", "Cd", "Cd", "Cd", "Cd", "Cd", "Cd", "Cd", "Cd", "Cd", "Cd", "Cd", "Cd", "Cd", "Cd", "Cd", "Cd", "Cd", "Cd", "Cd", "Cd", "Cd", "Cd", "Cd", "Cd", "Cd", "Cd", "Cd", "Cd", "Cd", "Cd", "Cd", "Cd", "Cd", "Cd", "Cd", "Cd", "Cd", "Cd", "Cd"], "positions_angstrom": [[-6.217, 8.285, 5.5], [-2.073, 4.141, 5.5], [-2.073, 8.285, 5.5], [-10.36, 8.285, 5.5], [2.07, 4.141, 5.5], [-8.289, 10.357, 7.087], [-4.145, 6.213, 7.087], [-8.289, 6.213, 7.087], [-0.002, 2.07, 7.087], [-0.002, 6.213, 7.087], [-8.289, 8.285, 8.278], [-4.146, 4.142, 8.278], [-4.146, 8.285, 8.278], [4.141, 4.142, 8.278], [-0.002, 4.142, 8.278], [-6.217, 10.357, 8.278], [-2.074, 6.214, 8.278], [-6.217, 6.214, 8.278], [2.07, 2.07, 8.278], [-2.074, 2.07, 8.278], [-6.217, 8.285, 9.472], [-2.074, 4.142, 9.472], [-2.074, 8.285, 9.472], [-10.36, 8.285, 9.472], [2.07, 4.142, 9.472], [-8.287, 10.359, 10.97], [-4.143, 6.215, 10.97], [-8.287, 6.215, 10.97], [0.0, 2.072, 10.97], [0.0, 6.215, 10.97], [-6.216, 8.287, 13.022], [-2.071, 4.143, 13.022], [-6.215, 4.143, 13.022], [-10.359, 8.287, 13.023], [2.072, 4.143, 13.022], [-8.287, 10.358, 14.517], [-4.144, 6.215, 14.515], [-8.287, 6.216, 14.516], [-0.0, 2.072, 14.517], [0.0, 6.215, 14.516], [-8.287, 8.286, 15.713], [-4.144, 4.143, 15.71], [-4.144, 8.287, 15.711], [4.143, 4.143, 15.712], [0.0, 4.144, 15.713], [-6.215, 10.359, 15.713], [-2.072, 6.215, 15.71], [-6.215, 6.215, 15.711], [2.072, 2.072, 15.712], [-2.072, 2.072, 15.713], [-6.215, 8.286, 16.902], [-2.072, 4.144, 16.901], [-2.072, 8.287, 16.902], [-10.36, 8.288, 16.904], [2.073, 4.142, 16.904], [-8.289, 10.36, 18.471], [-4.143, 6.215, 18.472], [-8.282, 6.211, 18.467], [0.001, 2.07, 18.471], [-0.004, 6.219, 18.467], [-7.188, 13.414, 21.936], [-4.427, 12.724, 21.977], [-9.262, 11.346, 21.926], [-6.498, 10.654, 21.974], [-3.736, 9.962, 21.862], [-0.974, 9.272, 21.947], [1.789, 8.581, 21.968], [-1.665, 12.036, 21.964], [-3.045, 7.201, 21.947], [-0.283, 6.51, 21.859], [-9.951, 14.107, 21.969], [-7.88, 16.178, 21.969], [-8.779, 12.941, 24.824], [-6.017, 12.25, 24.838], [-6.708, 15.013, 24.825], [-8.089, 10.179, 24.801], [-5.323, 9.488, 24.822], [-2.564, 8.798, 24.82], [0.196, 8.105, 24.818], [-3.255, 11.556, 24.823], [-0.492, 10.869, 24.798], [-1.872, 6.037, 24.816], [-11.543, 13.633, 24.807], [-9.472, 15.705, 24.826], [-7.156, 13.39, 27.65], [-4.393, 12.699, 27.65], [-9.227, 11.318, 27.65], [-6.465, 10.628, 27.65], [-3.703, 9.937, 27.65], [-0.94, 9.246, 27.65], [1.822, 8.556, 27.65], [-1.631, 12.009, 27.65], [-3.012, 7.175, 27.65], [-0.25, 6.484, 27.65], [-9.918, 14.08, 27.65], [-7.846, 16.152, 27.65], [-8.767, 12.929, 30.436], [-6.005, 12.239, 30.436], [-6.695, 15.001, 30.436], [-8.076, 10.167, 30.436], [-5.314, 9.476, 30.436], [-2.552, 8.786, 30.436], [0.211, 8.095, 30.436], [-3.242, 11.548, 30.436], [-0.48, 10.858, 30.436], [-1.861, 6.024, 30.436], [-11.529, 13.62, 30.436], [-9.457, 15.692, 30.436]]}, "notes_on_the_results": {"why_null": "Values of contact_angle_degrees that aren't known to be sound are left out."}, "run_times": ["search of a film's placings with PET-MAD (108 atoms): 53 s on 16 vCPUs (Intel Xeon).", "r²SCAN+rVV10 relaxation of a slab, 5 runs (48 to 108 atoms): 64 to 764 s each on 16 vCPUs (AMD EPYC, Intel Xeon).", "r²SCAN+rVV10 relaxation of a joined cell (108 atoms): 1,419 s on 16 vCPUs (Intel Xeon).", "r²SCAN+rVV10 relaxation of a bare slab, 2 runs (60 atoms): 59 to 165 s each on 16 vCPUs (AMD EPYC, Intel Xeon).", "r²SCAN+rVV10 relaxation of a bare film in the DFT code, 2 runs (48 atoms): 104 to 126 s each on 16 vCPUs (AMD EPYC, Intel Xeon).", "r²SCAN+rVV10 single point of a crystal (6 atoms): 7 s on 16 vCPUs (AMD EPYC).", "HSE06 single point of a crystal (6 atoms): 12 s on 16 vCPUs (AMD EPYC).", "r²SCAN+rVV10 single point of a joined cell (108 atoms): 227 s on 16 vCPUs (Intel Xeon)."]}